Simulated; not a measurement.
{"formula": "C8H12CdN6O4S2", "space_group": "P2_1/c", "property": "band gap under pressure", "method": {"name": "r²SCAN+rVV10, from cells of slightly less and more volume with the shape and atoms relaxed, at 0 K", "program": "dft", "known_error": "In our tests of r²SCAN on nine mostly stiff crystals without moments, the gap's dE/d ln V was on average 1.0 eV from the measured one and its dE/dP 7 meV per GPa, though a soft crystal's error per GPa can be many times that."}, "notes": ["Its molecules, chains or layers are only weakly bound to one another, so the modulus, and any slope per GPa, is rough.", "The remaining notes are on the crystal's structure and ground state.", "The gap in r²SCAN+rVV10 is typically 20 to 30% too narrow, by our tests."], "values": {"gap_slope_with_pressure_meV_per_GPa": -56.5, "gap_slope_with_log_volume_eV": 1.14, "least_direct_gap_slope_with_log_volume_eV": 1.14, "hydrostatic_bulk_modulus_GPa": 20.2}, "structure": {"cell": {"a": 8.294, "b": 6.966, "c": 13.965, "beta": 109.06}, "sites": [["Cd", "2a", 0, 0, 0], ["C", "4e", 0.3649, 0.21, 0.9895], ["C", "4e", 0.374, 0.6663, 0.9002], ["C", "4e", 0.3889, 0.7369, 0.5721], ["C", "4e", 0.465, 0.7424, 0.9951], ["O", "4e", 0.0621, 0.0945, 0.1709], ["O", "4e", 0.1708, 0.0531, 0.7433], ["N", "4e", 0.223, 0.1724, 0.9763], ["N", "4e", 0.3077, 0.6047, 0.8197], ["N", "4e", 0.4773, 0.6617, 0.6608], ["H", "4e", 0.0889, 0.2309, 0.1897], ["H", "4e", 0.0997, -0.0079, 0.7786], ["H", "4e", 0.155, 0.022, 0.2192], ["H", "4e", 0.1727, 0.537, 0.1898], ["H", "4e", 0.4195, 0.6491, 0.7143], ["H", "4e", 0.3971, 0.1219, 0.8199], ["S", "4e", 0.1823, 0.6844, 0.0488]], "relaxed_in": "r²SCAN+rVV10", "starting_structure": "a measured one from the Crystallography Open Database"}, "ground_state": {"method": "r²SCAN+rVV10", "program": "dft", "energy_above_hull_meV_per_atom": 216, "band_gap_eV": 3.25, "magnetic_order": "none"}, "notes_on_the_results": {"notes": ["With 2% less and more volume (steps of 0.02 in ln V), and the shape and atoms relaxed, the pressure changes by +0.43 and −0.38 GPa, which is a bulk modulus of 20.2 GPa. Each 1% of volume changes a by 0.07%, b by 0.69% and c by 0.16%, and the angles too.", "The r²SCAN+rVV10 gap changes by −24 meV when squeezed and by +21 meV when stretched, so dE/d ln V is 1.14 eV and dE/dP is −56.5 meV per GPa.", "The gap stays direct, so the least direct gap has nearly the same slope."]}, "run_times": {"this_property": ["r²SCAN+rVV10 relaxation in a fixed cell, 9 runs (66 atoms, 60 k-points): from 21 s (1 step) to 84 s (8 steps) on 16 vCPUs (AMD EPYC), summing to 8.7 min.", "r²SCAN+rVV10 single point with band energies, 3 runs (66 atoms, 12 k-points): from 17 s (bands at 23 k-points) to 22 s (bands at 33 k-points) on 16 vCPUs (AMD EPYC), summing to 57 s.", "Together these used 2.6 vCPU-hours."]}}